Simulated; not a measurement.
{"formula": "Rb3TlTe2O8", "space_group": "P-3m1", "property": "Bader charges", "method": {"name": "r²SCAN, with Bader's analysis of the density", "program": "our DFT code", "known_error": "In our tests on over 100 crystals, our DFT code's and VASP's mean charges of an element differed by 0.01 e in the median, and by about 0.3 e at most, in perchlorates, where our DFT code's match a calculation with all the electrons."}, "notes": ["A Bader charge is not an oxidation state: in a salt it's usually smaller, and in an alloy it also counts how the atoms share the space.", "Our own script averages the atoms' charges, and gives any maximum of the density on a bond between two like atoms of a non-metal or metalloid to those atoms.", "The values leave out spin–orbit coupling.", "The remaining notes are on the crystal's structure and ground state.", "The gap in r²SCAN is typically 20 to 30% too narrow, by our tests."], "values": {"mean_charges_e": {"Rb": 0.89, "Tl": 0.88, "Te": 3.09, "O": -1.22}, "mean_basin_volumes_Å3": {"Rb": 27.4, "Tl": 26.8, "Te": 13.2, "O": 19.7}}, "structure": {"cell": {"a": 6.411, "c": 8.219}, "sites": [["Rb", "1a", 0, 0, 0], ["Rb", "2d", "1/3", "2/3", 0.3444], ["Tl", "1b", 0, 0, 0.5], ["Te", "2d", "1/3", "2/3", 0.8015], ["O", "2d", "1/3", "2/3", 0.0219], ["O", "6i", 0.1806, 0.8194, 0.7176]], "relaxed_in": "r²SCAN", "starting_structure": "a calculated one from the Alexandria database"}, "ground_state": {"method": "r²SCAN", "program": "our DFT code", "energy_above_hull_meV_per_atom": 36, "magnetic_order": "none"}, "run_times": {"this_property": ["Our DFT code, r²SCAN single point with Bader charges (14 atoms, 144 k-points): 14 s on 4 vCPUs (Intel Xeon)."]}}